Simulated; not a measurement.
{"series": "Pt(CH3)2(CO)2* → Pt(CH2)(CH3)(CO)2* + H*, on the clean faces of conductors", "what_changes": "the face", "about": "These values are gathered from the members' own records, and the series may have further members that aren't given here. A pair of members is compared in the methods that have both. The methods disagree on it if two put it in opposite orders, each by more than any stated margin, and it's otherwise too close to tell if one is within that margin. Signs are counted likewise. A percentage is null where the mean size is within the margin. Agreement between methods doesn't show that they're right.", "quantities": [{"quantity": "the reaction's energy, in eV", "methods_and_checks": ["Plane-wave PAW DFT. rev-vdW-DF2 made the structures and vibrations, from starts that learned potentials proposed, and r²SCAN+rVV10, optB88-vdW and RPBE are single points on those structures. optB88-vdW is close kin to rev-vdW-DF2, so their agreement shows little, and RPBE has no dispersion, so it binds large fragments too weakly. A star marks what is adsorbed. Each fragment is alone in its cell on a clean face, where a film that grows is crowded and rough. Energies are electronic, with no zero-point energy unless they say so. Against 9 binding energies of H, O and small molecules on Ru, Rh and Ir, derived from measurements, the mean absolute error was 0.33 eV (29% of the mean size) in rev-vdW-DF2, 0.49 (43%) in r²SCAN+rVV10, 0.33 (29%) in optB88-vdW and 0.29 (25%) in RPBE. In rev-vdW-DF2, all of them were too strong. RPBE's error is mostly that of NH₃ and two alkanes, which it binds too weakly or not at all. In rev-vdW-DF2, 7 differences between them of over 0.2 eV (0.61 on average) were 25% off, and 100% had the right sign. So rev-vdW-DF2 missed our pass mark (0.2 eV and 25%, with differences under 50% off and 85% right in sign). Trends between faces are barely tested. No measured case had a halogen, a precursor or a large ligand, or was on Mo or a compound. In all 26 whole reactions that were checked against tabulated enthalpies (of metal halides, carbonyls and RuO₄), all four methods put the way from the gaseous precursor to the film too far uphill, by a mean 1.6 to 1.9 eV a molecule (47% to 57% of the mean size). Their spread doesn't show this error, and how it's shared among the steps is unknown."], "members": [{"member": "Pt(111)", "note": "Pt(CH2)(CH3)(CO)2* has a ligand that touches its Pt only by another atom than the usual C, which is 2.86 Å away. Pt(CH2)(CH3)(CO)2* is 0.38 eV higher in rev-vdW-DF2 in the lowest pose found with no bond past the usual limit.", "rev-vdW-DF2": -0.31, "r²SCAN+rVV10": -0.58, "optB88-vdW": -0.12, "RPBE": -0.05}, {"member": "PtSi(011)", "rev-vdW-DF2": -0.87, "r²SCAN+rVV10": -1.11, "optB88-vdW": -0.81, "RPBE": -0.79}], "agreement": {"margin": 0.05, "all methods but RPBE": {"on_each_member's_sign": {"agree": 2, "disagree": 0}, "on_each_pair's_order": {"agree": 1, "disagree": 0}}, "all methods": {"on_each_member's_sign": {"agree": 1, "disagree": 0, "too_close_to_tell": 1}, "on_each_pair's_order": {"agree": 1, "disagree": 0}}, "r²SCAN+rVV10 against rev-vdW-DF2": {"on_each_member's_sign": {"agree": 2, "disagree": 0}, "on_each_pair's_order": {"agree": 1, "disagree": 0}, "mean_difference": -0.255, "mean_absolute_difference_as_percent_of_the_mean_size": 43.2, "mean_absolute_difference_in_changes_between_members_as_percent_of_their_mean_size": 5.4}, "optB88-vdW against rev-vdW-DF2": {"on_each_member's_sign": {"agree": 2, "disagree": 0}, "on_each_pair's_order": {"agree": 1, "disagree": 0}, "mean_difference": 0.125, "mean_absolute_difference_as_percent_of_the_mean_size": 21.2, "mean_absolute_difference_in_changes_between_members_as_percent_of_their_mean_size": 23.2}, "RPBE against rev-vdW-DF2": {"on_each_member's_sign": {"agree": 1, "disagree": 0, "too_close_to_tell": 1}, "on_each_pair's_order": {"agree": 1, "disagree": 0}, "mean_difference": 0.17, "mean_absolute_difference_as_percent_of_the_mean_size": 28.8, "mean_absolute_difference_in_changes_between_members_as_percent_of_their_mean_size": 32.1}}}, {"quantity": "the barrier, as the rise from the reactants to the highest of them, the top and the products, in eV", "methods_and_checks": ["Plane-wave PAW DFT. rev-vdW-DF2 made the structures and vibrations, from starts that learned potentials proposed, and r²SCAN+rVV10, optB88-vdW and RPBE are single points on those structures. optB88-vdW is close kin to rev-vdW-DF2, so their agreement shows little, and RPBE has no dispersion, so it binds large fragments too weakly. A star marks what is adsorbed. Each fragment is alone in its cell on a clean face, where a film that grows is crowded and rough. Energies are electronic, with no zero-point energy unless they say so. Against 15 barriers of small molecules on Ru, Rh, Ir and NiAl, derived from measurements (three are those of functionals that match molecular beams, one of them RPBE), the mean absolute error was 0.41 eV (46% of the mean size) in rev-vdW-DF2, 0.50 (55%) in r²SCAN+rVV10, 0.35 (39%) in optB88-vdW and 0.16 (18%) in RPBE. On average rev-vdW-DF2 put the 7 from the gas 0.56 eV (77%) too low, the 5 splittings on the surface 0.29 eV (31%) too low and the 3 recombinations 0.28 eV (22%) too high. In rev-vdW-DF2, 29 differences between them of over 0.2 eV (0.87 on average) were 58% off, and 86% had the right sign. So rev-vdW-DF2 missed our pass mark (0.2 eV and 25%, with differences under 50% off and 85% right in sign). RPBE met it. Trends between faces are barely tested. No measured case had a halogen, a precursor or a large ligand, or was on Mo or a silicide. In all 26 whole reactions that were checked against tabulated enthalpies (of metal halides, carbonyls and RuO₄), all four methods put the way from the gaseous precursor to the film too far uphill, by a mean 1.6 to 1.9 eV a molecule (47% to 57% of the mean size). Their spread doesn't show this error, and how it's shared among the steps is unknown."], "members": [{"member": "Pt(111)", "note": "Pt(CH2)(CH3)(CO)2* has a ligand that touches its Pt only by another atom than the usual C, which is 2.86 Å away. Pt(CH2)(CH3)(CO)2* is 0.38 eV higher in rev-vdW-DF2 in the lowest pose found with no bond past the usual limit.", "rev-vdW-DF2": 0.87, "r²SCAN+rVV10": 0.72, "optB88-vdW": 1.03, "RPBE": 1.19}, {"member": "PtSi(011)", "note": "On PET-MAD the molecule broke as it landed in 23 of 112 tries, so it probably also has a faster way to split than this one.", "rev-vdW-DF2": 0.66, "r²SCAN+rVV10": 0.6, "optB88-vdW": 0.75, "RPBE": 0.82}], "agreement": {"margin": 0.05, "all methods but RPBE": {"on_each_member's_sign": {"agree": 2, "disagree": 0}, "on_each_pair's_order": {"agree": 1, "disagree": 0}}, "all methods": {"on_each_member's_sign": {"agree": 2, "disagree": 0}, "on_each_pair's_order": {"agree": 1, "disagree": 0}}, "r²SCAN+rVV10 against rev-vdW-DF2": {"on_each_member's_sign": {"agree": 2, "disagree": 0}, "on_each_pair's_order": {"agree": 1, "disagree": 0}, "mean_difference": -0.105, "mean_absolute_difference_as_percent_of_the_mean_size": 13.7, "mean_absolute_difference_in_changes_between_members_as_percent_of_their_mean_size": 42.9}, "optB88-vdW against rev-vdW-DF2": {"on_each_member's_sign": {"agree": 2, "disagree": 0}, "on_each_pair's_order": {"agree": 1, "disagree": 0}, "mean_difference": 0.125, "mean_absolute_difference_as_percent_of_the_mean_size": 16.3, "mean_absolute_difference_in_changes_between_members_as_percent_of_their_mean_size": 33.3}, "RPBE against rev-vdW-DF2": {"on_each_member's_sign": {"agree": 2, "disagree": 0}, "on_each_pair's_order": {"agree": 1, "disagree": 0}, "mean_difference": 0.24, "mean_absolute_difference_as_percent_of_the_mean_size": 31.4, "mean_absolute_difference_in_changes_between_members_as_percent_of_their_mean_size": 76.2}}}]}